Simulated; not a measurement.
{"series": "Ions by the loss of iBu from Si(iBu)X3, in the gas", "what_changes": "the ligand X", "about": "These values are gathered from the members' own records, and the series may have further members that aren't given here. A pair of members is compared in the methods that have both. The methods disagree on it if two put it in opposite orders, each by more than any stated margin, and it's otherwise too close to tell if one is within that margin. Signs are counted likewise. A percentage is null where the mean size is within the margin. Agreement between methods doesn't show that they're right.", "quantities": [{"quantity": "the threshold at 0 K of dissociative attachment, with the electron on what is lost, in eV", "methods_and_checks": ["A threshold is the least energy that an electron has to bring for the parts at rest, with no barrier or resonance calculated, and a negative one means that the step gives out energy. Single points in PySCF, in a triple-zeta basis with diffuse functions (quadruple zeta for CCSD(T)), on ωB97X-D3(BJ) structures, with a shared spin–orbit shift and, unless the value is vertical, zero-point energy. A member may never have been made. Each ion has the lowest form that any start reached. Other isomers weren't searched for, and may lie lower. Thresholds of attachment aren't checked against measurements."], "members": [{"member": "e⁻ + SiH3(iBu) → SiH3 + iBu⁻ (X = H)", "ωB97M-V": 3.6, "PBE0-D3(BJ)": 3.53, "r²SCAN-D4": 3.36, "B2GP-PLYP-D3(BJ)": 3.56, "CCSD(T)": 3.51}, {"member": "e⁻ + SiMe3(iBu) → SiMe3 + iBu⁻ (X = Me)", "ωB97M-V": 3.81, "PBE0-D3(BJ)": 3.67, "r²SCAN-D4": 3.52, "B2GP-PLYP-D3(BJ)": 3.73, "CCSD(T)": 3.71}, {"member": "e⁻ + Si(iBu)F3 → SiF3 + iBu⁻ (X = F)", "ωB97M-V": 4.23, "PBE0-D3(BJ)": 4.12, "r²SCAN-D4": 3.98, "B2GP-PLYP-D3(BJ)": 4.16, "CCSD(T)": 4.14}, {"member": "e⁻ + Si(iBu)Cl3 → SiCl3 + iBu⁻ (X = Cl)", "ωB97M-V": 3.9, "PBE0-D3(BJ)": 3.8, "r²SCAN-D4": 3.61, "B2GP-PLYP-D3(BJ)": 3.85, "CCSD(T)": 3.84}], "agreement": {"margin": 0.05, "all methods": {"on_each_member's_sign": {"agree": 4, "disagree": 0}, "on_each_pair's_order": {"agree": 6, "disagree": 0}}, "PBE0-D3(BJ) against ωB97M-V": {"on_each_member's_sign": {"agree": 4, "disagree": 0}, "on_each_pair's_order": {"agree": 6, "disagree": 0}, "mean_difference": -0.105, "mean_absolute_difference_as_percent_of_the_mean_size": 2.7, "mean_absolute_difference_in_changes_between_members_as_percent_of_their_mean_size": 11.1}, "r²SCAN-D4 against ωB97M-V": {"on_each_member's_sign": {"agree": 4, "disagree": 0}, "on_each_pair's_order": {"agree": 6, "disagree": 0}, "mean_difference": -0.268, "mean_absolute_difference_as_percent_of_the_mean_size": 6.9, "mean_absolute_difference_in_changes_between_members_as_percent_of_their_mean_size": 9.6}, "B2GP-PLYP-D3(BJ) against ωB97M-V": {"on_each_member's_sign": {"agree": 4, "disagree": 0}, "on_each_pair's_order": {"agree": 6, "disagree": 0}, "mean_difference": -0.06, "mean_absolute_difference_as_percent_of_the_mean_size": 1.5, "mean_absolute_difference_in_changes_between_members_as_percent_of_their_mean_size": 7.1}, "CCSD(T) against ωB97M-V": {"on_each_member's_sign": {"agree": 4, "disagree": 0}, "on_each_pair's_order": {"agree": 6, "disagree": 0}, "mean_difference": -0.085, "mean_absolute_difference_as_percent_of_the_mean_size": 2.2, "mean_absolute_difference_in_changes_between_members_as_percent_of_their_mean_size": 6.1}}}, {"quantity": "the threshold at 0 K of dissociative ionisation, in eV", "methods_and_checks": ["A threshold is the least energy that an electron has to bring for the parts at rest, with no barrier or resonance calculated, and a negative one means that the step gives out energy. Single points in PySCF, in a triple-zeta basis with diffuse functions (quadruple zeta for CCSD(T)), on ωB97X-D3(BJ) structures, with a shared spin–orbit shift and, unless the value is vertical, zero-point energy. A member may never have been made. Each ion has the lowest form that any start reached. Other isomers weren't searched for, and may lie lower. The check that follows covers only the members that are marked as within it. On 16 measured thresholds of dissociative ionisation (of halomethanes, three hydrides and three carbonyls), ωB97M-V is off by a mean of 0.25 eV (2.1%), which passes the limit of 3% that was set beforehand, as do its trends."], "members": [{"member": "e⁻ + SiH3(iBu) → SiH3⁺ + iBu + 2 e⁻ (X = H)", "ωB97M-V": 11.64, "PBE0-D3(BJ)": 11.68, "r²SCAN-D4": 11.61, "B2GP-PLYP-D3(BJ)": 11.56, "CCSD(T)": 11.71}, {"member": "e⁻ + SiMe3(iBu) → SiMe3⁺ + iBu + 2 e⁻ (X = Me)", "ωB97M-V": 9.92, "PBE0-D3(BJ)": 9.84, "r²SCAN-D4": 9.73, "B2GP-PLYP-D3(BJ)": 9.88, "CCSD(T)": 10.07}, {"member": "e⁻ + Si(iBu)F3 → SiF3⁺ + iBu + 2 e⁻ (X = F)", "ωB97M-V": 13.3, "PBE0-D3(BJ)": 13.29, "r²SCAN-D4": 13.13, "B2GP-PLYP-D3(BJ)": 13.25, "CCSD(T)": 13.32}, {"member": "e⁻ + Si(iBu)Cl3 → SiCl3⁺ + iBu + 2 e⁻ (X = Cl)", "ωB97M-V": 11.72, "PBE0-D3(BJ)": 11.68, "r²SCAN-D4": 11.5, "B2GP-PLYP-D3(BJ)": 11.68, "CCSD(T)": 11.77}], "agreement": {"margin": 0.05, "all methods": {"on_each_member's_sign": {"agree": 4, "disagree": 0}, "on_each_pair's_order": {"agree": 5, "disagree": 1}}, "PBE0-D3(BJ) against ωB97M-V": {"on_each_member's_sign": {"agree": 4, "disagree": 0}, "on_each_pair's_order": {"agree": 5, "disagree": 0, "too_close_to_tell": 1}, "mean_difference": -0.0225, "mean_absolute_difference_as_percent_of_the_mean_size": 0.4, "mean_absolute_difference_in_changes_between_members_as_percent_of_their_mean_size": 3.8}, "r²SCAN-D4 against ωB97M-V": {"on_each_member's_sign": {"agree": 4, "disagree": 0}, "on_each_pair's_order": {"agree": 5, "disagree": 1}, "mean_difference": -0.153, "mean_absolute_difference_as_percent_of_the_mean_size": 1.3, "mean_absolute_difference_in_changes_between_members_as_percent_of_their_mean_size": 5.8}, "B2GP-PLYP-D3(BJ) against ωB97M-V": {"on_each_member's_sign": {"agree": 4, "disagree": 0}, "on_each_pair's_order": {"agree": 6, "disagree": 0}, "mean_difference": -0.0525, "mean_absolute_difference_as_percent_of_the_mean_size": 0.5, "mean_absolute_difference_in_changes_between_members_as_percent_of_their_mean_size": 1.3}, "CCSD(T) against ωB97M-V": {"on_each_member's_sign": {"agree": 4, "disagree": 0}, "on_each_pair's_order": {"agree": 6, "disagree": 0}, "mean_difference": 0.0725, "mean_absolute_difference_as_percent_of_the_mean_size": 0.6, "mean_absolute_difference_in_changes_between_members_as_percent_of_their_mean_size": 4.0}}}, {"quantity": "the threshold at 0 K of dissociative attachment, with the electron on what remains, in eV", "methods_and_checks": ["A threshold is the least energy that an electron has to bring for the parts at rest, with no barrier or resonance calculated, and a negative one means that the step gives out energy. Single points in PySCF, in a triple-zeta basis with diffuse functions (quadruple zeta for CCSD(T)), on ωB97X-D3(BJ) structures, with a shared spin–orbit shift and, unless the value is vertical, zero-point energy. A member may never have been made. Each ion has the lowest form that any start reached. Other isomers weren't searched for, and may lie lower. Thresholds of attachment aren't checked against measurements."], "members": [{"member": "e⁻ + SiH3(iBu) → SiH3⁻ + iBu (X = H)", "ωB97M-V": 2.22, "PBE0-D3(BJ)": 2.14, "r²SCAN-D4": 2.0, "B2GP-PLYP-D3(BJ)": 2.3, "CCSD(T)": 2.24}, {"member": "e⁻ + SiMe3(iBu) → SiMe3⁻ + iBu (X = Me)", "ωB97M-V": 2.95, "PBE0-D3(BJ)": 2.89, "r²SCAN-D4": 2.75, "B2GP-PLYP-D3(BJ)": 2.94, "CCSD(T)": 2.9}, {"member": "e⁻ + Si(iBu)F3 → SiF3⁻ + iBu (X = F)", "ωB97M-V": 1.75, "PBE0-D3(BJ)": 1.77, "r²SCAN-D4": 1.73, "B2GP-PLYP-D3(BJ)": 1.84, "CCSD(T)": 1.86}, {"member": "e⁻ + Si(iBu)Cl3 → SiCl3⁻ + iBu (X = Cl)", "ωB97M-V": 0.94, "PBE0-D3(BJ)": 0.93, "r²SCAN-D4": 0.84, "B2GP-PLYP-D3(BJ)": 1.0, "CCSD(T)": 1.02}], "agreement": {"margin": 0.05, "all methods": {"on_each_member's_sign": {"agree": 4, "disagree": 0}, "on_each_pair's_order": {"agree": 6, "disagree": 0}}, "PBE0-D3(BJ) against ωB97M-V": {"on_each_member's_sign": {"agree": 4, "disagree": 0}, "on_each_pair's_order": {"agree": 6, "disagree": 0}, "mean_difference": -0.0325, "mean_absolute_difference_as_percent_of_the_mean_size": 2.2, "mean_absolute_difference_in_changes_between_members_as_percent_of_their_mean_size": 5.4}, "r²SCAN-D4 against ωB97M-V": {"on_each_member's_sign": {"agree": 4, "disagree": 0}, "on_each_pair's_order": {"agree": 6, "disagree": 0}, "mean_difference": -0.135, "mean_absolute_difference_as_percent_of_the_mean_size": 6.9, "mean_absolute_difference_in_changes_between_members_as_percent_of_their_mean_size": 10.8}, "B2GP-PLYP-D3(BJ) against ωB97M-V": {"on_each_member's_sign": {"agree": 4, "disagree": 0}, "on_each_pair's_order": {"agree": 6, "disagree": 0}, "mean_difference": 0.055, "mean_absolute_difference_as_percent_of_the_mean_size": 3.1, "mean_absolute_difference_in_changes_between_members_as_percent_of_their_mean_size": 4.9}, "CCSD(T) against ωB97M-V": {"on_each_member's_sign": {"agree": 4, "disagree": 0}, "on_each_pair's_order": {"agree": 6, "disagree": 0}, "mean_difference": 0.04, "mean_absolute_difference_as_percent_of_the_mean_size": 3.3, "mean_absolute_difference_in_changes_between_members_as_percent_of_their_mean_size": 8.3}}}]}